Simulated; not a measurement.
{"formula": "Au6AlBi", "space_group": "P4/mmm", "property": "relaxed structure and formation energy", "method": {"name": "r²SCAN", "program": "dft", "known_error": "On alloys and other crystals with few anions or none in our tests, it missed measured formation enthalpies by 0.05 eV per atom and volumes by 1.5% on average. Its competing phases and elements may have used any of our builds. Put on one zero, their energies agreed within 0.13 meV per atom in nine of ten, but about one magnetic run in fifty ended in another state."}, "notes": ["A learned potential took the relaxation's first steps, and DFT finished it. No distortion of lower symmetry was looked for, except any that an order of spins or orbitals brings, so the crystal may be unstable against one.", "The values with spin–orbit coupling rest on a further run, with no atom moved. All the others leave it out.", "The hull is built from a list of measured and predicted phases of these elements, in the same method. Most of those were relaxed by a learned potential and then loosely by DFT, which in a few left the potential's cell as it was.", "In our tests the cohesive energies of 22 transition metals missed by 0.4 eV per atom on average, and a compound carries its elements' errors in proportion.", "Without spin–orbit coupling, which lowers free atoms of Tl, Pb, Bi and Po, the cohesive energy is too high.", "The states at the Fermi level are averaged over about 0.1 eV.", "A label such as Au1 counts that element's sites, in the structure's order.", "The formation energy is relative to fcc Au, fcc Al and rhombohedral Bi.", "Our list of phases has no other structure of this formula, so none was compared."], "caution": "Some of these results are doubtful; see the notes after them.", "values": {"formation_energy_eV_per_atom": -0.089, "energy_above_hull_meV_per_atom": 47, "cohesive_energy_eV_per_atom": 3.39, "band_gap_eV": 0.0, "states_at_fermi_level_per_eV_per_atom": 0.34, "unenhanced_sommerfeld_coefficient_mJ_per_K2_per_mol_of_atoms": 0.79, "density_g_per_cm3": 14.61, "volume_Å3_per_atom": 20.14, "magnetic_order": "none", "formation_energy_with_spin_orbit_eV_per_atom": -0.085, "band_gap_with_spin_orbit_eV": 0.0, "states_at_fermi_level_with_spin_orbit_per_eV_per_atom": 0.32, "dimensions_of_bonding": 3, "is_polar": false, "nearest_neighbours_Å": {"Au–Al": 2.61, "Au–Au": 2.74, "Au–Bi": 3.11}, "neighbours": {"Au1": "5 Au (1 at 2.74 and 4 at 2.87 Å) and 4 Bi at 3.11 Å", "Au2": "2 Al at 2.61 Å and 6 Au (4 at 2.79 and 2 at 2.87 Å)", "Al": "8 Au at 2.61 Å [distorted cube]", "Bi": "8 Au at 3.11 Å [distorted cube]"}, "shortest_distances_of_other_pairs_Å": {"Al–Al": 3.95, "Bi–Bi": 3.95}, "lowest_mixture_of_other_formulas": [{"formula": "Au4Al", "space_group": "P2_13", "share_of_atoms": 0.625, "formation_energy_eV_per_atom": -0.212, "structure_is_from": "the Materials Project"}, {"formula": "AuBi", "space_group": "P6_3/mmc", "share_of_atoms": 0.25, "formation_energy_eV_per_atom": -0.012, "structure_is_from": "Alexandria"}, {"formula": "Au", "share_of_atoms": 0.125}], "energy_above_that_mixture_meV_per_atom": 47}, "structure": {"cell": {"a": 3.946, "c": 10.352}, "sites": [["Au", "2g", 0, 0, 0.3676], ["Au", "4i", 0, 0.5, 0.1658], ["Al", "1c", 0.5, 0.5, 0], ["Bi", "1d", 0.5, 0.5, 0.5]], "relaxed_in": "r²SCAN", "before_relaxation": {"source": "a calculated one from the Alexandria database", "space_group": "P4/mmm", "cell": {"a": 3.982, "c": 10.474}, "sites": [["Au", "2g", 0, 0, 0.368], ["Au", "4i", 0, 0.5, 0.1659], ["Al", "1c", 0.5, 0.5, 0], ["Bi", "1d", 0.5, 0.5, 0.5]]}}, "notes_on_the_results": {"notes": ["In a separate calculation of its elastic constants at 0 K, a strain lowered the structure's energy, so it came out mechanically unstable. These values are for it undistorted.", "No lower state came from starting with parallel or opposed spins."]}, "run_times": {"relaxation_and_ground_state": ["The learned potential PET-MAD, first guess at the structure, which DFT may not use (8 atoms): 9 s on 4 vCPUs (Intel Xeon).", "r²SCAN single point, 10 runs: from 7 s (8 atoms, 196 k-points, light settings) to 33 s (16 atoms, 98 k-points, spin-polarised, light settings) on 4 vCPUs (AMD EPYC), summing to 2.4 min.", "r²SCAN single point (16 atoms, 128 k-points, spin-polarised, light settings): 10 s on 16 vCPUs (AMD EPYC).", "r²SCAN relaxation (8 atoms, 256 k-points, 5 steps): 19 s on 4 vCPUs (AMD EPYC).", "r²SCAN relaxation (8 atoms, 588 k-points, 6 steps): 13 s on 16 vCPUs (AMD EPYC).", "r²SCAN single point with band energies (8 atoms, 294 k-points, bands at 149 k-points): 18 s on 4 vCPUs (AMD EPYC).", "r²SCAN single point with density of states (8 atoms, 128 k-points, 1,024-point k-mesh for the density of states): 17 s on 4 vCPUs (AMD EPYC).", "r²SCAN+SOC single point with density of states (8 atoms, 128 k-points, 1,024-point k-mesh for the density of states): 13 s on 16 vCPUs (AMD EPYC).", "Together these used 23 vCPU-minutes."]}}